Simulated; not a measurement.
{"formula": "SrCaNF", "space_group": "R3m", "property": "point defect", "of": {"defect": "interstitial H"}, "method": {"name": "r²SCAN supercell at one k-point, searched from several starting structures in PBEsol, relaxed in VASP, given its energies by single points in our DFT code, corrected for its size, and set against HSE06's band edges", "program": "VASP 6.6.1 for the supercells' structures, with our DFT code for their energies, our DFT code for the band edges and the permittivity, and pydefect 0.10.1 for the correction", "known_error": "Hydrogen's levels were 0.07 eV from measured ones on average in eight semiconductors; formation energies were 0.5 eV off for Schottky and Frenkel pairs, nearly all in halides, and a like calculation of neutral oxygen vacancies was 0.8 eV off. All those tests but the oxygen vacancies' had VASP's energies for the supercells, and not our DFT code's. The cells weren't relaxed again in our DFT code, which would usually change the energies only slightly."}, "notes": ["Charges from +1 to −1 were calculated, in a supercell of 48 atoms whose images lie 9.6 Å apart. There, at one mean-value k-point, away from Γ, VASP relaxed eleven defect structures with PBEsol, and then, with r²SCAN, the best at each charge that the defect held. A relaxation stops, often at its first step in the second functional, once it is predicted to gain under 4 meV more in the first or 8 meV in the second, and that gain is counted. One that runs out of steps may have up to 50 meV left. The size correction (after Kumagai and Oba) uses a static permittivity of 12 to 22 by axis.", "Only its likeliest places were calculated, so a lower one may have been missed. Only the nearest neighbours are listed, so longer bonds may be left out. HSE06 often makes so wide a gap too narrow, by a few tenths of an eV or, in the widest, by over 2 eV, so levels may lie further from one edge or both than is given, and one just inside the true gap may be missed. The edges' error also passes into the formation energies of charged states, and of those with a shallow or localised carrier.", "The remaining notes are on the crystal's structure and ground state.", "The gap in r²SCAN is typically 20 to 30% too narrow, by our tests."], "caution": "Some of these results are doubtful; see the notes after them.", "values": {"host_band_gap_eV": 2.85, "stable_charges": [1, -1], "further_charges_may_be_stable": true, "transition_levels": [{"charges": "+1/-1", "above_valence_band_eV": 1.86, "below_conduction_band_eV": 0.99}], "formation_energy_with_fermi_level_at_valence_band_top_eV": {"+1": -1.21, "-1": 2.52}, "formation_energy_with_fermi_level_in_mid_gap_eV": 0.22, "growth_for_these_energies": {"favours_the_defect": "most", "chemical_potentials_from_elements_at_0_K_eV": {"H": -0.83}, "in_equilibrium_with": ["the phases into which the crystal would decompose, in its place", "N₂ gas at 1000 K and 1 bar", "solid Sr₂NF (structure by analogy)", "solid SrF₂ from the Materials Project", "solid Sr₂NH from the Materials Project"]}}, "structure": {"cell": {"a": 3.644, "c": 17.791}, "sites": [["Sr", "3a", 0, 0, 0], ["Ca", "3a", 0, 0, 0.4805], ["N", "3a", 0, 0, 0.7462], ["F", "3a", 0, 0, 0.2378]], "relaxed_in": "r²SCAN", "starting_structure": "a calculated one from the Open Quantum Materials Database"}, "ground_state": {"method": "r²SCAN", "program": "our DFT code", "energy_above_hull_meV_per_atom": 21, "magnetic_order": "none"}, "notes_on_the_results": {"notes": ["Aligned by the mean electrostatic potential, HSE06's valence-band top lies 0.52 eV below r²SCAN's, and its conduction-band bottom 0.12 eV above r²SCAN's, whose gap is 2.21 eV with the supercell's settings. Unless it is said below, a deep level stays put while those edges move, so its depth changes by that edge's shift.", "The formation energies and levels are from single points in our DFT code with r²SCAN, at the same k-point, on the structures that VASP relaxed: the perfect cell's and the defect's at charges of +1, 0 and −1. The elements' energies are our DFT code's too, as the chemical potentials are. The structures, the spins, the orbitals that decide which states count and the trapped electron's binding are VASP's. So are r²SCAN's own gap and band edges above.", "The level (+1/−1) is where those two charges cross, but the charge 0 may be stable between them, since the search for a trapped electron found only one that has at most a quarter of its orbital on any one atom, and whose depth this method can't give. Such a carrier can still be a small polaron that one atom shares with its neighbours. By r²SCAN or r²SCAN+rVV10, with the self-interaction taken out, most that we examined had over two thirds of their orbital on seven atoms. The charge of −1 may not be stable at all, since the state at a charge of 0 may lie lower.", "At a charge of +1, it has 1 N at 1.02 Å. At a charge of −1, it has 1 Ca at 2.15 Å, 3 Sr at 2.37 Å and 3 F at 2.59 Å.", "These energies put the crystal 21 meV per atom above its competing phases of other formulas, which is within the functional's error, so it is taken as level with them, which narrows the chemical potentials' range or fixes them. From H₂ gas at 1000 K and 1 bar, whatever else that would form, H⁺ costs −1.33 eV with the Fermi level at the valence-band top.", "These further numbers aren't settled. A state at a charge of 0 isn't counted, since a carrier might trap itself more deeply. If it is counted, then by r²SCAN's own states, at +1, 0 and −1, the metastable (+1/0) lies 0.07 eV below the conduction-band bottom. At a charge of 0 the search for a trapped electron found one that is bound by 0.32 eV, but only 18% of it lies on its leading atom. The distortion that traps the electron costs 0.90 eV, so that its light would peak at 1.64 eV.", "F₂, H₂ and N₂ are taken as no richer than at 1000 K and 1 bar, and all else is at 0 K. Steam and hydrogen's other gaseous compounds are counted only as solids at 0 K, so in a crystal that hydrogen reduces easily the true formation energy is higher. With the Fermi level less than 1.21 eV above the valence-band top, or less than 0.33 eV below the conduction-band bottom, its energy is below zero, so it would form until it had pushed the Fermi level back."]}, "run_times": {"this_property": ["Our DFT code, r²SCAN single point (4 atoms, 196 k-points): 6 s on 4 vCPUs (Intel Xeon).", "Our DFT code, HSE06 single point with band energies (4 atoms, 196 k-points, bands at 2 k-points): 16 s on 16 vCPUs (AMD EPYC).", "Our DFT code, r²SCAN single point with band energies (4 atoms, 256 k-points, bands at 4 k-points): 6 s on 4 vCPUs (Intel Xeon).", "Our DFT code, r²SCAN DFPT Γ-point phonons, permittivity and Born charges with their ground state (4 atoms, 242 k-points, further k-points of its own for the field's response): 27 s on 4 vCPUs (Intel Xeon).", "pydefect, finite-size charge corrections, 15 runs: 1 to 3 s each on 4 vCPUs, summing to 21 s.", "Our DFT code, r²SCAN single point, 4 runs (1 k-point): from 35 s (49 atoms, charged cell) to 95 s (48 atoms) on 4 vCPUs (Intel Xeon), summing to 4.0 min.", "Its runs, timed or not, include those on the perfect crystal, and any on an element, but not those behind its hull of competing phases."]}}